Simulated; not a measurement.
{"material": "amorphous Zr₈₂Al₁₂La₆ oxide", "family": "amorphous high-κ oxides", "design": {"base": "Zr", "second": "La", "second_percent": 6, "third": "Al", "third_percent": 12, "fourth": null, "fourth_percent": 0, "nitrogen": 0}, "nominal_atomic_percent": {"Al": 4.12, "La": 2.06, "O": 65.64, "Zr": 28.18}, "method": "One cell of this glass, which learned potentials quenched from the melt and DFT then relaxed. One cell's values scatter about the glass's. Springs kept the hot anions from pairing. So fast a quench leaves more disorder than a real glass has, and the composition may really crystallise or unmix. VASP then calculated the cells in r²SCAN+rVV10 at one k-point, without spin. A cell counts as relaxed if no force is over 0.15 eV/Å. A learned potential proposes how the ions follow a strain or a field, and directions in which it slides are pinned. That can leave one cell's modulus a fifth too high. The moduli are Voigt's averages, an upper bound. Neighbours are counted within 1.32 times the cation's usual distance to its three nearest anions, and their means are over the cations. The mean bond length averages each kind of bond's median. The formation energy is from the elements' crystals and molecules, whose runs had their own cutoff and k-meshes, with no correction. The electrons' responses are plain r²SCAN's. The spectrum is of independent electrons on a finer mesh, with the empty bands raised by HSE06's shift. Tauc's line is fitted where α is 30,000 to 200,000 per cm, and no gap is given where it ends well below the cells' lowest transitions. The index is at 633 nm, from ε∞ in a finite field, with that spectrum's dispersion.", "check_against_measurements": {"summary": "Against measurements on dense films and bulk glasses of oxides and oxynitrides, this method's mean error, and its root-mean-square error in a change, were: density 1% low and 5% (45 cases); Young's modulus 18% low and 21% (29 cases); index 1% high and 3% (34 cases); dielectric constant κ 3% low and 37% (76 cases); Tauc gap 13% low and 23% (31 cases, and 1 with no value). Over amorphous materials of all sorts, they were 1% high and 2% for 50 bond lengths, and 1% high and 13% for 53 coordination numbers. No formation energy or thermal conductivity was compared.", "properties": {"density": {"bar": "met", "least_change_taken_as_resolved": "12%"}, "Young's modulus": {"bar": "missed, with an error in a change of 21% (23% among films), against a bar of 11% and 64% for predicting no change", "least_change_taken_as_resolved": "26%"}, "refractive index": {"bar": "missed, with an error in a change of 4.1% among films, against a bar of 3.5% and 19% for predicting no change", "least_change_taken_as_resolved": "7%"}, "dielectric constant κ": {"bar": "missed, with an error in a change of 37% (45% among films), against a bar of 15% and 90% for predicting no change", "least_change_taken_as_resolved": "57%"}, "Tauc gap": {"bar": "missed, with an error in a change of 23%, against a bar of 9% and 39% for predicting no change", "least_change_taken_as_resolved": "26%"}, "mean bond length": {"bar": "missed, with an error in a change of 2.7% among films, against a bar of 2% and 22% for predicting no change", "least_change_taken_as_resolved": "4%"}, "mean coordination number": {"bar": "missed, with an error in a change of 13% (15% among films), against a bar of 10% and 69% for predicting no change", "least_change_taken_as_resolved": "17%"}}}, "known_limit": "In the comparison with measurements, five of nine films with much La or Zr had a calculated κ of 1.6 to 1.8 times the measured one, though two of LaLuO₃ had a third too little. So a rise in κ that comes from adding either may not be real.", "atoms_in_the_cell": {"Al": 4, "La": 2, "O": 65, "Zr": 28}, "density_g_per_cm3": 5.325, "youngs_modulus_gpa": 139.734, "mean_coordination": 6.324, "mean_bond_length_angstrom": 2.143, "formation_energy_ev_per_atom": -3.635, "static_dielectric_constant": 20.446, "refractive_index": 2.129, "tauc_gap_ev": 5.196, "bulk_modulus_gpa": 123.088, "shear_modulus_gpa": 53.301, "electronic_dielectric_constant": 4.388, "hse06_gap_between_levels_at_gamma_ev": 5.362, "failures": [], "structure_from_the_learned_potential": {"cubic_cell_side_angstrom": 10.753, "positions_angstrom": {"Al": [[0.475, 0.451, 10.236], [2.673, 9.615, 1.227], [7.165, 9.543, 7.522], [5.8, 4.782, 3.397]], "La": [[1.39, 7.146, 6.367], [5.125, 7.687, 5.641]], "O": [[2.502, 7.944, 1.761], [2.589, 2.979, 1.817], [6.385, 5.2, 7.809], [8.55, 4.014, 7.709], [9.915, 10.276, 9.369], [6.748, 10.0, 9.157], [1.467, 9.786, 10.674], [8.973, 7.135, 2.436], [5.412, 4.447, 10.181], [5.06, 8.289, 3.022], [5.468, 2.984, 3.292], [4.667, 7.937, 7.984], [7.568, 4.63, 3.937], [10.725, 3.925, 4.106], [7.481, 7.834, 7.138], [8.782, 7.801, 9.719], [0.809, 9.479, 3.045], [7.057, 8.233, 1.046], [0.223, 9.547, 5.644], [3.429, 1.925, 9.775], [2.731, 5.32, 0.945], [3.997, 10.688, 8.355], [1.797, 3.365, 6.986], [10.398, 7.284, 4.506], [1.738, 0.75, 6.302], [1.413, 9.485, 8.096], [8.743, 9.872, 3.808], [2.891, 0.008, 2.49], [4.071, 9.745, 0.111], [2.7, 3.059, 4.324], [8.822, 1.859, 2.529], [10.748, 1.266, 0.938], [8.779, 5.804, 5.905], [4.381, 7.135, 10.382], [0.666, 1.089, 3.938], [7.42, 3.059, 0.639], [10.1, 7.767, 7.487], [9.689, 9.472, 1.224], [0.896, 1.438, 8.81], [6.139, 1.929, 8.94], [2.935, 8.583, 5.328], [3.595, 5.906, 7.012], [5.413, 5.019, 5.211], [6.955, 0.141, 0.94], [3.8, 0.672, 4.721], [1.925, 7.248, 8.984], [3.009, 4.629, 9.25], [5.967, 10.035, 6.331], [0.4, 3.802, 10.424], [0.239, 7.08, 0.218], [10.173, 2.024, 6.695], [7.065, 2.38, 5.774], [2.149, 5.458, 4.931], [8.154, 5.369, 9.898], [7.217, 7.993, 4.507], [9.148, 4.754, 1.739], [0.602, 5.883, 2.588], [4.348, 2.467, 6.669], [6.193, 0.357, 3.546], [4.91, 1.827, 1.066], [4.068, 5.432, 3.069], [10.713, 5.383, 8.387], [9.072, 2.484, 9.635], [8.701, 10.137, 6.83], [6.206, 5.743, 1.885]], "Zr": [[5.646, 1.029, 5.516], [3.742, 3.537, 0.136], [9.475, 5.499, 3.773], [3.332, 8.882, 9.089], [3.519, 4.27, 5.903], [2.049, 10.205, 4.591], [9.001, 8.482, 5.482], [2.122, 4.705, 2.997], [9.534, 3.0, 0.828], [10.653, 0.012, 7.238], [2.883, 1.606, 7.826], [10.447, 3.32, 8.383], [0.17, 7.798, 2.183], [7.261, 4.321, 5.985], [1.36, 5.562, 10.137], [3.729, 1.751, 2.93], [4.291, 6.957, 1.651], [0.789, 2.557, 5.278], [7.905, 6.251, 0.945], [4.64, 5.904, 8.788], [5.24, 0.59, 10.069], [6.88, 9.173, 2.915], [8.13, 9.525, 10.605], [0.11, 8.368, 9.362], [6.829, 1.842, 2.148], [8.673, 6.28, 8.038], [10.083, 0.183, 2.692], [7.174, 3.551, 9.332]]}}, "structure_relaxed_by_dft": {"cubic_cell_side_angstrom": 10.747, "positions_angstrom": {"Al": [[0.47, 0.449, 10.232], [2.669, 9.616, 1.225], [7.151, 9.514, 7.53], [5.777, 4.797, 3.407]], "La": [[1.391, 7.135, 6.364], [5.116, 7.66, 5.624]], "O": [[2.487, 7.944, 1.743], [2.603, 2.978, 1.827], [6.384, 5.186, 7.782], [8.564, 4.017, 7.688], [9.909, 10.276, 9.364], [6.743, 9.987, 9.165], [1.474, 9.788, 10.66], [8.977, 7.113, 2.423], [5.426, 4.437, 10.165], [5.041, 8.317, 3.008], [5.444, 3.025, 3.245], [4.668, 7.941, 7.972], [7.549, 4.65, 3.929], [10.69, 3.875, 4.061], [7.469, 7.813, 7.135], [8.778, 7.801, 9.705], [0.821, 9.481, 3.036], [7.064, 8.222, 1.063], [0.21, 9.557, 5.623], [3.437, 1.923, 9.774], [2.777, 5.326, 0.967], [3.999, 10.686, 8.346], [1.782, 3.361, 7.012], [10.414, 7.29, 4.469], [1.728, 0.755, 6.296], [1.417, 9.484, 8.078], [8.731, 9.879, 3.79], [2.91, 10.742, 2.5], [4.069, 9.746, 0.11], [2.726, 3.051, 4.336], [8.821, 1.864, 2.526], [0.001, 1.266, 0.936], [8.803, 5.809, 5.886], [4.39, 7.132, 10.372], [0.69, 1.104, 3.915], [7.423, 3.036, 0.619], [10.097, 7.766, 7.472], [9.702, 9.46, 1.217], [0.89, 1.432, 8.812], [6.145, 1.918, 8.904], [2.925, 8.561, 5.307], [3.591, 5.918, 6.998], [5.408, 4.988, 5.223], [6.96, 0.114, 0.988], [3.792, 0.681, 4.741], [1.925, 7.246, 8.98], [3.023, 4.635, 9.261], [5.955, 10.008, 6.34], [0.423, 3.8, 10.432], [0.241, 7.082, 0.214], [10.165, 2.023, 6.679], [7.066, 2.367, 5.742], [2.061, 5.379, 4.974], [8.124, 5.377, 9.886], [7.209, 7.998, 4.49], [9.109, 4.744, 1.737], [0.602, 5.851, 2.555], [4.331, 2.468, 6.695], [6.148, 0.398, 3.562], [4.92, 1.806, 1.061], [4.043, 5.5, 3.154], [10.717, 5.388, 8.41], [9.088, 2.494, 9.622], [8.684, 10.112, 6.831], [6.16, 5.733, 1.885]], "Zr": [[5.625, 1.028, 5.573], [3.764, 3.534, 0.145], [9.485, 5.49, 3.763], [3.332, 8.881, 9.077], [3.51, 4.259, 5.923], [2.056, 10.2, 4.588], [8.999, 8.473, 5.459], [2.129, 4.698, 3.003], [9.541, 3.004, 0.827], [10.632, 0.013, 7.226], [2.858, 1.595, 7.84], [10.463, 3.325, 8.363], [0.171, 7.795, 2.187], [7.273, 4.311, 5.971], [1.37, 5.566, 10.156], [3.745, 1.741, 2.941], [4.28, 6.958, 1.656], [0.793, 2.56, 5.266], [7.875, 6.236, 0.948], [4.65, 5.905, 8.777], [5.241, 0.588, 10.059], [6.844, 9.216, 2.912], [8.129, 9.513, 10.613], [0.108, 8.359, 9.343], [6.831, 1.861, 2.156], [8.665, 6.279, 8.029], [10.088, 0.194, 2.687], [7.182, 3.54, 9.311]]}}, "run_times": ["melt and quench on the learned potential PET-MAD-S 1.6 (with VASP's single points, to correct its pressure), 6 runs (99 atoms): 7,143 to 8,344 s each on 4 vCPUs (AMD EPYC).", "r²SCAN+rVV10 relaxation in VASP, 6 runs (99 atoms): 379 to 724 s each on 16 vCPUs (AMD EPYC, Intel Xeon).", "r²SCAN response to a field in VASP, 4 runs (99 atoms): 2,127 to 3,763 s each on 16 vCPUs (AMD EPYC).", "r²SCAN+rVV10 force constants in VASP, 4 runs (99 atoms): 648 to 845 s each on 16 vCPUs (AMD EPYC, Intel Xeon).", "r²SCAN+rVV10 elastic constants in VASP, 6 runs (99 atoms): 832 to 1,613 s each on 16 vCPUs (AMD EPYC, Intel Xeon).", "HSE06 levels in VASP, 4 runs (99 atoms): 295 to 524 s each on 16 vCPUs (AMD EPYC, Intel Xeon).", "r²SCAN optical spectrum in VASP, 4 runs (99 atoms): 562 to 1,600 s each on 16 vCPUs (Intel Xeon)."]}